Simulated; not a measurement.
{"formula": "SrAg2Al5", "space_group": "Immm", "property": "surface energy and work function", "of": {"face": "(1 0 3)", "termination": "Ag, with 2 Al at 0.47 Å beneath it as cut"}, "method": {"name": "r²SCAN on a slab", "program": "dft", "known_error": "In our r²SCAN tests, work functions were 0.2 eV too low on average and up to 0.7 (37 faces of 16 crystals), and five elements' mean surface energies within 21% of measurement; compounds' are untested."}, "notes": ["The surface stress is rough: in our test on one face of a metal, it went from 0.8 to 1.9 N/m with the mesh and the thickness.", "The cut breaks 13.3 Al–Al (2.89 to 3.17 Å), 9.9 Ag–Al (2.54 to 2.73 Å), 6.6 Sr–Al (3.47 Å) and 3.3 Sr–Ag (3.28 Å) bonds per nm², for the two new faces together.", "The slab is bare and stoichiometric. A learned potential (PET-OMat) chose its cut and starting positions, from which r²SCAN relaxed it. A reconstruction may have been missed, and no other thickness was tried."], "structure": {"cell": {"a": 4.171, "b": 7.497, "c": 10.139}, "sites": [["Sr", "2a", 0, 0, 0], ["Ag", "4j", 0.5, 0, 0.2499], ["Al", "2d", 0.5, 0, 0.5], ["Al", "8l", 0, 0.1839, 0.3573]], "relaxed_in": "r²SCAN", "starting_structure": "a calculated one from the Open Quantum Materials Database", "slab": {"atoms": 32, "thickness_A": 10.5, "surface_cell": {"a": 7.5, "b": 8.88, "gamma": 115.0}}}, "values": {"surface_energy_J_per_m2": 0.83, "work_function_eV": 3.96, "tensile_surface_stress_averaged_over_directions_N_per_m": 0.9, "outer_atoms_move_out_from_slab_middle_A": {"Ag": -0.15}}, "ground_state": {"method": "r²SCAN", "program": "dft", "energy_above_hull_meV_per_atom": 18, "magnetic_order": "none"}, "run_times": {"this_property": ["The learned potential PET-OMat, first guess at the structure, which DFT may not use (8 atoms): 5 s on 4 vCPUs (AMD EPYC).", "The learned potential PET-OMat, screening and relaxations of candidate slabs, 3 runs (at most 112 atoms): from 22 s (1 face) to 4.8 min (14 faces) on 16 vCPUs (AMD EPYC), summing to 5.7 min.", "r²SCAN relaxation in a fixed cell, 4 runs (cell with vacuum): from 19 s (32 atoms, 25 k-points, 5 steps) to 2.2 min (48 atoms, 30 k-points, 4 steps) on 16 vCPUs, summing to 4.5 min.", "r²SCAN single point, 8 runs: from 7 s (8 atoms, 1,536 k-points) to 2.9 min (48 atoms, 63 k-points, cell with vacuum) on 16 vCPUs, summing to 8.3 min.", "Together these used 4.9 vCPU-hours.", "These runs were for 4 cuts of its faces together."]}}